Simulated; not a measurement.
{"formula": "CoFe2O4", "space_group": "Imma", "property": "the elastic constants, and the bulk, shear and Young's moduli", "method": {"name": "small strains, starting from the crystal as relaxed in rVV10", "program": "VASP 6.6.1", "run_in": "rVV10", "as_run": ["VASP strained the relaxed crystal, in rVV10."], "in_general": "The cell is strained slightly along each independent direction, its atoms are relaxed, and the elastic constants are read from the stresses, in the ground state's own method and magnetic order. The moduli are Hill's means for a dense polycrystal at 0 K. They say how a perfect crystal gives at first, and nothing of when it yields or breaks. Our DFT code, VASP or ABINIT gives the forces and stresses, and our own scripts fit the constants to them. Outside our DFT code they also relax the atoms, and they correct VASP's stress for its cutoff.", "caveats": ["The ground state's runs didn't search the filling of the open d or f shell, so a state of lower energy, perhaps with a gap, may have been missed.", "The real crystal is a cubic spinel that is mostly inverse, with Co and Fe mixed on the octahedral sites. This is an ordered model of the wholly inverse one, in Imma, whose a and b axes lie at 45° to the cube's."]}, "notes": ["VASP strained the relaxed crystal, in rVV10."], "structure": {"cell": {"a": 5.82, "b": 5.942, "c": 8.306}, "sites": [["Co", "4a", 0, 0, 0], ["Fe", "4c", 0.25, 0.25, 0.25], ["Fe", "4e", 0, 0.25, 0.6284], ["O", "8h", 0, 0.0081, 0.241], ["O", "8i", 0.2264, 0.25, 0.007]], "relaxed_in": "rVV10", "starting_structure": "a guess, made by putting its elements into the structure of NiFe2O4 from the Materials Project"}, "values": {"bulk_modulus_in_GPa": null, "shear_modulus_in_GPa": null, "Young's_modulus_in_GPa": null}, "notes_on_the_results": {"notes": ["Stiffness: no result. A strained cell's calculation didn't finish."]}, "run_times": {"this_calculation": ["The learned potential PET-OMat, finite-difference Hessian to precondition DFT's relaxation, 2 runs (14 atoms): 12 s each on 4 vCPUs (AMD EPYC).", "VASP, rVV10 relaxation in a fixed cell for the elastic constants (14 atoms, 10×10×10 k-mesh, spin-polarised, 4 steps): 2.4 h on 16 vCPUs (AMD EPYC).", "VASP, rVV10 relaxation in a fixed cell for the elastic constants, unfinished (14 atoms, 10×10×10 k-mesh, spin-polarised): 11 h on 16 vCPUs (AMD EPYC).", "Together these used 210 vCPU-hours."]}}